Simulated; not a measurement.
{"formula": "LaYRh4In2", "space_group": "P-6m2", "property": "plasma frequency and Fermi velocity", "method": {"name": "r²SCAN", "program": "The DFT code and BoltzTraP2 26.3.1", "known_error": "In our tests on 28 metals, its plasma frequencies missed the measured ones by 13% in the median and were mostly too high, most of all in the magnets Fe and FeSn, at 1.7 and 2.6 times the measured."}, "notes": ["BoltzTraP2 interpolated the bands from 264 irreducible k-points. The sums over the Fermi surface are at 300 K, without spin–orbit coupling. The plasma frequency is Drude's, unscreened. All electrons are taken to have one mean free path λ, which isn't calculated. Correlations that make electrons heavier are left out."], "values": {"plasma_frequency_eV": 3.44, "rms_fermi_velocity_1e5_m_per_s": 4.28, "resistivity_times_mean_free_path_1e-16_ohm_m2": 19.9, "lowest_plasma_frequency_eV": 2.95, "highest_plasma_frequency_eV": 3.67, "resistivity_times_mean_free_path_along_best_axis_1e-16_ohm_m2": 18.8, "resistivity_times_mean_free_path_along_worst_axis_1e-16_ohm_m2": 22.5}, "structure": {"cell": {"a": 4.514, "c": 9.067}, "sites": [["La", "1a", 0, 0, 0], ["Y", "1d", "1/3", "2/3", 0.5], ["Rh", "2g", 0, 0, 0.3433], ["Rh", "2h", "1/3", "2/3", 0.1718], ["In", "2i", "2/3", "1/3", 0.2626]], "relaxed_in": "r²SCAN", "starting_structure": "a calculated one from the Open Quantum Materials Database"}, "ground_state": {"method": "r²SCAN", "program": "dft", "energy_above_hull_meV_per_atom": 106, "magnetic_order": "none"}, "notes_on_the_results": {"notes": ["The plasma frequency is 3.67 eV in the ab plane and 2.95 along c, with a root mean square of 3.44. On their own k-mesh, these sums have 0.50 states per eV and atom at the Fermi level.", "The resistivity times λ is 18.8 × 10⁻¹⁶ Ω m² in the ab plane and 22.5 along c, with a harmonic mean of 19.9."]}, "run_times": {"this_property": ["r²SCAN single point with band energies, 2 runs (8 atoms, 405 k-points): 18 s (bands at 42 k-points) and 27 s (bands at 135 k-points) on 4 vCPUs (Intel Xeon).", "r²SCAN single point with band energies, 3 runs (8 atoms, 405 k-points): from 21 s to 34 s (both of those: bands at 320 k-points) on 16 vCPUs (Intel Xeon), summing to 83 s.", "BoltzTraP2, band interpolation and Boltzmann transport, 3 runs (8 atoms, 7 bands): from 3 s (42 irreducible k-points) to 4 s (264 irreducible k-points) on 4 vCPUs (AMD EPYC), summing to 10 s.", "Together these used 26 vCPU-minutes."]}}